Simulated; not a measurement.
{"formula": "Cu3MgNi4O12", "space_group": "Im-3", "property": "Bader charges", "method": {"name": "r²SCAN+U (U = 3 eV on Cu and 2.4 eV on Ni), with Bader's analysis of the density", "program": "our DFT code", "known_error": "In our tests on over 100 crystals, our DFT code's and VASP's mean charges of an element differed by 0.01 e in the median, and by about 0.3 e at most, in perchlorates, where our DFT code's match a calculation with all the electrons."}, "notes": ["A Bader charge is not an oxidation state: in a salt it's usually smaller, and in an alloy it also counts how the atoms share the space.", "Our own script averages the atoms' charges, and gives any maximum of the density on a bond between two like atoms of a non-metal or metalloid to those atoms.", "Electrons between the atoms, as in an electride, count as an atom's unless the density has a maximum there.", "The remaining notes are on the crystal's structure and ground state.", "r²SCAN+U can choose the wrong magnetic order, or give one to a crystal that really has none."], "caution": "The crystal's structure or ground state is in some doubt; see the notes after the results.", "structure": {"cell": {"a": 7.116}, "sites": [["Cu", "6b", 0, 0.5, 0.5], ["Mg", "2a", 0, 0, 0], ["Ni", "8c", 0.25, 0.25, 0.25], ["O", "24g", 0, 0.1721, 0.3054]], "relaxed_in": "r²SCAN+U (U = 3 eV on Cu and 2.4 eV on Ni)", "starting_structure": "a calculated one from the Alexandria database"}, "values": {"mean_charges_e": {"Cu": 1.31, "Mg": 1.8, "Ni": 1.52, "O": -0.98}, "mean_basin_volumes_Å3": {"Cu": 8.5, "Mg": 5.5, "Ni": 6.9, "O": 10.1}}, "ground_state": {"method": "r²SCAN+U", "program": "our DFT code", "energy_above_hull_meV_per_atom": 128, "magnetic_order": "ferromagnetic"}, "notes_on_the_results": {"notes": ["The remaining notes are on the crystal's structure and ground state.", "The crystal comes out as a metal with its U, which suits insulators: a U favours moments, and an order of charges or orbitals that would open a gap can be missed."]}, "run_times": {"this_property": ["Our DFT code, r²SCAN+U single point with Bader charges (20 atoms, 8×8×8 k-mesh, spin-polarised): 64 s on 16 vCPUs (Intel Xeon)."]}}